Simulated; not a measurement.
{"formula": "CaBiS2F", "space_group": "P4/nmm", "property": "surface energy and band edges", "of": {"face": "(0 0 1)", "termination": "S, with Bi at 0.38 Å beneath it as cut"}, "method": {"name": "r²SCAN+rVV10 on a slab, with HSE06 for the band edges that are marked so", "program": "dft", "known_error": "In our tests on ten faces, ionisation energies were on average 0.4 eV off in HSE06 and 0.8 in r²SCAN, and up to 1.1 and 1.7 too low (MgO), and seven faces' affinities 0.3 and 0.4 eV off on average, and up to 0.9 and 1.2; the surface energy is untested."}, "notes": ["The band edges are the crystal's own, and leave out the face's states in the gap.", "Layers, chains or molecules can stay where the learned potential left them, with forces under the limit, so the outer atoms' moves are unsure.", "The cut breaks only long contacts, 13.0 Bi–S (3.39 Å) per nm², for the two new faces together.", "The slab is bare and stoichiometric. A learned potential (PET-OMat) chose its cut and starting positions, from which r²SCAN+rVV10 relaxed it, with its middle held. A reconstruction may have been missed.", "The remaining notes are on the crystal's structure and ground state.", "The ground state's two gaps alone don't show whether spin–orbit coupling has inverted the bands.", "Without spin–orbit coupling, the gap in r²SCAN+rVV10 of a compound of Pb, Bi or Po can be far wider than the real one, as it is in PbTe and Bi₂Te₃.", "With spin–orbit coupling a gap in r²SCAN+rVV10 is usually too narrow, unless the bands are inverted, so it needn't be nearer the real one than the gap without."], "caution": "Some of these results are doubtful; see the notes after them.", "values": {"surface_energy_J_per_m2": 0.28, "ionisation_energy_eV": 5.15, "electron_affinity_eV": 4.25, "ionisation_energy_hse06_eV": 5.27, "electron_affinity_hse06_eV": 4.16, "gap_at_face_eV": 0.81, "filled_surface_states_above_valence_top_eV": 0.1, "tensile_surface_stress_averaged_over_directions_N_per_m": 0.2, "outer_atoms_move_out_from_slab_middle_A": {"S": -0.07}}, "structure": {"origin_choice": 2, "cell": {"a": 3.93, "c": 13.745}, "sites": [["Ca", "2c", 0.25, 0.25, 0.0945], ["Bi", "2c", 0.25, 0.25, 0.6371], ["S", "2c", 0.25, 0.25, 0.3905], ["S", "2c", 0.25, 0.25, 0.8187], ["F", "2a", 0.75, 0.25, 0]], "relaxed_in": "r²SCAN+rVV10", "starting_structure": "a calculated one from the Alexandria database", "slab": {"atoms": 20, "thickness_A": 27.5, "surface_cell": {"a": 3.93, "b": 3.93, "gamma": 90.0}}}, "ground_state": {"method": "r²SCAN+rVV10", "program": "dft", "energy_above_hull_meV_per_atom": 26, "magnetic_order": "none"}, "notes_on_the_results": {"notes": ["The values leave out spin–orbit coupling, which takes the crystal's gap from 0.91 to 0.37 eV, and can move both band edges. If it inverts the bands, the real face may have states that cross the gap."]}, "run_times": {"this_property": ["The learned potential PET-OMat, first guess at the structure, which DFT may not use (10 atoms): 9 s on 4 vCPUs (AMD EPYC).", "The learned potential PET-OMat, screening and relaxations of candidate slabs, 3 runs (at most 128 atoms): from 45 s (1 face) to 3.9 min (13 faces) on 16 vCPUs, summing to 5.5 min.", "r²SCAN+rVV10 relaxation in a fixed cell (10 atoms, 25 k-points, cell with vacuum, 5 steps): 22 s on 4 vCPUs (Intel Xeon).", "r²SCAN+rVV10 relaxation in a fixed cell, 7 runs (cell with vacuum): from 4 s (20 atoms, 25 k-points, 2 steps) to 2.6 min (70 atoms, 6 k-points, 6 steps) on 16 vCPUs, summing to 6.7 min.", "r²SCAN+rVV10 single point, 7 runs: from 10 s (10 atoms, 72 k-points) to 28 s (20 atoms, 36 k-points, cell with vacuum) on 4 vCPUs (Intel Xeon), summing to 2.1 min.", "r²SCAN+rVV10 single point, 9 runs (cell with vacuum): from 7 s (30 atoms, 10 k-points) to 60 s (70 atoms, 8 k-points) on 16 vCPUs, summing to 5.2 min.", "r²SCAN+rVV10 single point with band energies, 4 runs (cell with vacuum): from 14 s (20 atoms, 36 k-points, bands at 23 k-points) to 3.5 min (70 atoms, 8 k-points, bands at 18 k-points) on 16 vCPUs (Intel Xeon), summing to 7.1 min.", "r²SCAN+rVV10 single point with band energies, 2 runs (10 atoms, bands at 1 k-point): 8 s (36 k-points) and 17 s (98 k-points) on 4 vCPUs (Intel Xeon).", "HSE06 single point with band energies (10 atoms, 98 k-points, bands at 1 k-point): 21 s on 16 vCPUs (AMD EPYC).", "HSE06 single point, 4 runs (cell with vacuum): from 16 s (10 atoms, 16 k-points) to 2.8 min (50 atoms, 3 k-points) on 16 vCPUs (Intel Xeon), summing to 6.6 min.", "Together these used 8.6 vCPU-hours.", "These runs were for 4 cuts of its faces together."]}}